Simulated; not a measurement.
{"formula": "TaPd8Al2", "space_group": "Immm", "property": "relaxed structure and formation energy", "method": {"name": "r²SCAN", "program": "dft", "known_error": "On alloys and other crystals with few anions or none in our tests, it missed measured formation enthalpies by 0.05 eV per atom and volumes by 1.5% on average. Its competing phases and elements may have used any of our builds. Put on one zero, their energies agreed within 0.13 meV per atom in nine of ten, but about one magnetic run in fifty ended in another state."}, "notes": ["A learned potential took the relaxation's first steps, and DFT finished it. No distortion of lower symmetry was looked for, except any that an order of spins or orbitals brings, so the crystal may be unstable against one.", "The values with spin–orbit coupling rest on a further run, with no atom moved. All the others leave it out.", "The hull is built from a list of measured and predicted phases of these elements, in the same method. Most of those were relaxed by a learned potential and then loosely by DFT, which in a few left the potential's cell as it was.", "In our tests the cohesive energies of 22 transition metals missed by 0.4 eV per atom on average, and a compound carries its elements' errors in proportion.", "The states at the Fermi level are averaged over about 0.1 eV.", "A label such as Pd1 counts that element's sites, in the structure's order.", "The formation energy is relative to bcc Ta, fcc Pd (ferromagnetic in r²SCAN, unlike the real metal; the moments lower that metal by about 10 meV per Pd atom) and fcc Al.", "Our list of phases has no other structure of this formula, so none was compared."], "structure": {"cell": {"a": 3.983, "b": 6.884, "c": 12.144}, "sites": [["Ta", "2a", 0, 0, 0], ["Pd", "4h", 0, 0.2028, 0.5], ["Pd", "4j", 0.5, 0, 0.1471], ["Pd", "8l", 0, 0.2768, 0.1635], ["Al", "4i", 0, 0, 0.3147]], "relaxed_in": "r²SCAN", "before_relaxation": {"source": "a calculated one from the Alexandria database", "space_group": "Immm", "cell": {"a": 4.004, "b": 6.964, "c": 12.284}, "sites": [["Ta", "2a", 0, 0, 0], ["Pd", "4h", 0, 0.2033, 0.5], ["Pd", "4j", 0.5, 0, 0.1474], ["Pd", "8l", 0, 0.2767, 0.1637], ["Al", "4i", 0, 0, 0.3151]]}}, "values": {"formation_energy_eV_per_atom": -0.619, "energy_above_hull_meV_per_atom": 35, "cohesive_energy_eV_per_atom": 4.98, "band_gap_eV": 0.0, "states_at_fermi_level_per_eV_per_atom": 0.32, "unenhanced_sommerfeld_coefficient_mJ_per_K2_per_mol_of_atoms": 0.75, "density_g_per_cm3": 10.83, "volume_Å3_per_atom": 15.14, "magnetic_order": "none", "formation_energy_with_spin_orbit_eV_per_atom": -0.616, "band_gap_with_spin_orbit_eV": 0.0, "states_at_fermi_level_with_spin_orbit_per_eV_per_atom": 0.32, "dimensions_of_bonding": 3, "is_polar": false, "nearest_neighbours_Å": {"Pd–Al": 2.53, "Ta–Pd": 2.68}, "neighbours": {"Ta": "12 Pd (4 at 2.68, 4 at 2.75 and 4 at 2.86 Å) [cuboctahedron]", "Pd1": "2 Al at 2.65 Å, 7 Pd (2 at 2.72, 1 at 2.79 and 4 at 2.82 Å) and 2 Ta at 2.86 Å", "Pd2": "2 Ta at 2.68 Å, 8 Pd (2 at 2.72, 4 at 2.76 and 2 at 2.77 Å) and 2 Al at 2.85 Å [cuboctahedron]", "Pd3": "3 Al (2 at 2.53 and 1 at 2.65 Å), 1 Ta at 2.75 Å and 8 Pd at 2.76 to 3.07 Å", "Al": "10 Pd (4 at 2.53, 4 at 2.65 and 2 at 2.85 Å)"}, "shortest_distances_of_other_pairs_Å": {"Ta–Al": 3.82, "Ta–Ta": 3.98, "Al–Al": 3.98}, "lowest_mixture_of_other_formulas": [{"formula": "TaPd6Al", "space_group": "P4/mmm", "share_of_atoms": 0.727, "formation_energy_eV_per_atom": -0.589, "structure_is_from": "Alexandria"}, {"formula": "Pd2Al", "space_group": "Pnma", "share_of_atoms": 0.273, "formation_energy_eV_per_atom": -0.828, "structure_is_from": "the Materials Project"}], "energy_above_that_mixture_meV_per_atom": 35}, "notes_on_the_results": {"notes": ["No lower state came from starting with parallel or opposed spins."]}, "run_times": {"relaxation_and_ground_state": ["The learned potential PET-MAD, first guess at the structure, which DFT may not use (11 atoms): 10 s on 4 vCPUs (Intel Xeon).", "r²SCAN single point, 8 runs (11 atoms): from 11 s (192 k-points, light settings) to 26 s (540 k-points) on 4 vCPUs, summing to 2.1 min.", "r²SCAN single point, 4 runs (22 atoms, spin-polarised, light settings): from 16 s (96 k-points) to 18 s (144 k-points) on 16 vCPUs (AMD EPYC), summing to 68 s.", "r²SCAN relaxation (11 atoms, 240 k-points, 5 steps): 10 s on 16 vCPUs (AMD EPYC).", "r²SCAN single point with band energies (11 atoms, 300 k-points, bands at 233 k-points): 15 s on 16 vCPUs (AMD EPYC).", "r²SCAN single point with density of states (11 atoms, 135 k-points, 1,080-point k-mesh for the density of states): 11 s on 16 vCPUs (AMD EPYC).", "r²SCAN+SOC single point with density of states (11 atoms, 135 k-points, 1,080-point k-mesh for the density of states): 35 s on 16 vCPUs (AMD EPYC).", "Together these used 46 vCPU-minutes."]}}